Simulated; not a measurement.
{"formula": "Ca2LaAg", "space_group": "Cmcm", "property": "relaxed structure and formation energy", "method": {"name": "r²SCAN", "program": "dft", "known_error": "On alloys and other crystals with few anions or none in our tests, it missed measured formation enthalpies by 0.05 eV per atom and volumes by 1.5% on average. Its competing phases and elements may have used any of our builds. Put on one zero, their energies agreed within 0.13 meV per atom in nine of ten, but about one magnetic run in fifty ended in another state."}, "notes": ["A learned potential took the relaxation's first steps, and DFT finished it. No distortion of lower symmetry was looked for, except any that an order of spins or orbitals brings, so the crystal may be unstable against one.", "In our tests the cohesive energies of 22 transition metals missed by 0.4 eV per atom on average, and a compound carries its elements' errors in proportion.", "The states at the Fermi level are averaged over about 0.1 eV.", "Our list of phases has no other structure of this formula, so none was compared."], "caution": "Some of these results are doubtful; see the notes after them.", "structure": {"cell": {"a": 3.962, "b": 13.366, "c": 10.344}, "sites": [["Ca", "8f", 0, 0.1411, 0.0646], ["La", "4c", 0, 0.4355, 0.25], ["Ag", "4c", 0, 0.7532, 0.25]], "relaxed_in": "r²SCAN", "before_relaxation": {"source": "a calculated one from the Alexandria database", "space_group": "Cmcm", "cell": {"a": 3.951, "b": 13.058, "c": 10.498}, "sites": [["Ca", "8f", 0, 0.1375, 0.0603], ["La", "4c", 0, 0.4333, 0.25], ["Ag", "4c", 0, 0.7466, 0.25]]}}, "values": {"formation_energy_eV_per_atom": null, "energy_above_hull_meV_per_atom": null, "cohesive_energy_eV_per_atom": 2.86, "band_gap_eV": 0.0, "states_at_fermi_level_per_eV_per_atom": 0.95, "unenhanced_sommerfeld_coefficient_mJ_per_K2_per_mol_of_atoms": 2.23, "density_g_per_cm3": 3.96, "volume_Å3_per_atom": 34.24, "magnetic_order": "antiferromagnetic", "kind_of_order_is_decided_in_this_method": true, "net_moment_μB_per_formula_unit": 0.0, "dimensions_of_bonding": 3, "is_polar": false, "nearest_neighbours_Å": {"Ca–Ag": 3.14, "La–Ag": 3.14}, "neighbours": {"Ca": "3 Ag (2 at 3.14 and 1 at 3.55 Å, the nearest two 78° apart), 6 Ca at 3.77 to 4.00 Å and 4 La (2 at 3.89 and 2 at 3.95 Å)", "La": "2 Ag at 3.14 Å (78° apart), 8 Ca (4 at 3.89 and 4 at 3.95 Å) and 2 La at 3.96 Å", "Ag": "6 Ca (4 at 3.14 and 2 at 3.55 Å) and 2 La at 3.14 Å"}, "shortest_distances_of_other_pairs_Å": {"Ag–Ag": 3.96}, "lowest_mixture_of_other_formulas": [{"formula": "Ca5Ag3", "space_group": "I4/mcm", "share_of_atoms": 0.5, "formation_energy_eV_per_atom": -0.257, "structure_is_from": "the Materials Project"}, {"formula": "Ca3Ag", "space_group": "Pnma", "share_of_atoms": 0.25, "formation_energy_eV_per_atom": -0.178, "structure_is_by_analogy": true}, {"formula": "La", "share_of_atoms": 0.25}], "energy_above_that_mixture_meV_per_atom": null}, "notes_on_the_results": {"notes": ["The hull is built from a list of measured and predicted phases of these elements, in the same method. Most of those were relaxed by a learned potential and then loosely by DFT, which in a few left the potential's cell as it was. Unlike the crystal, the competing phases and elements weren't searched for opposed orders of spins that no one atom holds, which could lower some of them.", "The formation energy is relative to fcc Ca, double hcp La and fcc Ag. The magnetic state that is counted for La may not be the lowest in this method, and a lower one would raise the formation energy.", "Each spin is spread over several atoms or lies between them. The spin density's absolute value adds up to 1.39 μB per formula unit, and the moments within atomic spheres, without their signs, to 0.18. The state that counts as parallel spins has a net moment of 0.23 μB per formula unit, though part of that state's own spin density is opposed, so that its absolute value adds up to 1.11. DFT often gives a metal weak moments that the real one lacks, so this one's may not be real.", "In its magnetic order, a distortion strains the crystal by up to 0.5% and shifts atoms by up to 0.02 Å, which is averaged out in the structure that is given."]}, "run_times": {"relaxation_and_ground_state": ["The learned potential PET-MAD, first guess at the structure, which DFT may not use (8 atoms): 17 s on 4 vCPUs (Intel Xeon).", "r²SCAN single point, 7 runs (8 atoms): from 13 s (160 k-points, light settings) to 58 s (160 k-points, spin-polarised, light settings) on 4 vCPUs (Intel Xeon), summing to 4.2 min.", "r²SCAN single point, 10 runs (spin-polarised): from 40 s (16 atoms, 80 k-points, light settings) to 3.6 min (32 atoms, 105 k-points) on 16 vCPUs (Intel Xeon), summing to 16 min.", "r²SCAN relaxation, 3 runs: from 14 s (8 atoms, 180 k-points, 6 steps) to 12 min (32 atoms, 40 k-points, spin-polarised, 8 steps) on 16 vCPUs (Intel Xeon), summing to 13 min.", "r²SCAN single point, 16 runs (spin-polarised): from 70 s (8 atoms, 80 k-points, light settings) to 21 min (16 atoms, 40 k-points, light settings) on 4 vCPUs (Intel Xeon), summing to 89 min.", "r²SCAN single point, 2 runs (16 atoms, 432 k-points, spin-polarised): 3.4 to 6.0 min each on 16 vCPUs (Intel Xeon).", "r²SCAN single point, 2 runs (16 atoms, spin-polarised): 11 min (40 k-points, light settings) and 94 min (216 k-points) on 4 vCPUs (Intel Xeon).", "r²SCAN relaxation (16 atoms, 216 k-points, spin-polarised, 5 steps): 4.0 min on 16 vCPUs (Intel Xeon).", "r²SCAN single point with band energies (16 atoms, 216 k-points, bands at 125 k-points, spin-polarised): 3.3 min on 16 vCPUs (Intel Xeon).", "Together these used 26 vCPU-hours."]}}